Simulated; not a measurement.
{"formula": "Sc3PdAl3Ge2", "space_group": "P-62m", "property": "plasma frequency and Fermi velocity", "method": {"name": "r²SCAN", "program": "The DFT code and BoltzTraP2 26.3.1", "known_error": "In our tests on 28 metals, its plasma frequencies missed the measured ones by 13% in the median and were mostly too high, most of all in the magnets Fe and FeSn, at 1.7 and 2.6 times the measured."}, "notes": ["BoltzTraP2 interpolated the bands from 126 irreducible k-points. The sums over the Fermi surface are at 300 K, without spin–orbit coupling. The plasma frequency is Drude's, unscreened. All electrons are taken to have one mean free path λ, which isn't calculated. Correlations that make electrons heavier are left out."], "structure": {"cell": {"a": 6.679, "c": 4.069}, "sites": [["Sc", "3f", 0.4176, 0, 0], ["Pd", "1a", 0, 0, 0], ["Al", "3g", 0.7607, 0, 0.5], ["Ge", "2d", "1/3", "2/3", 0.5]], "relaxed_in": "r²SCAN", "starting_structure": "a calculated one from the Open Quantum Materials Database"}, "values": {"plasma_frequency_eV": 2.99, "rms_fermi_velocity_1e5_m_per_s": 3.73, "resistivity_times_mean_free_path_1e-16_ohm_m2": 22.1, "lowest_plasma_frequency_eV": 2.54, "highest_plasma_frequency_eV": 3.19, "resistivity_times_mean_free_path_along_best_axis_1e-16_ohm_m2": 19.5, "resistivity_times_mean_free_path_along_worst_axis_1e-16_ohm_m2": 29.9}, "ground_state": {"method": "r²SCAN", "program": "dft", "energy_above_hull_meV_per_atom": 0, "magnetic_order": "none"}, "notes_on_the_results": {"notes": ["The plasma frequency is 3.19 eV in the ab plane and 2.54 along c, with a root mean square of 2.99. On their own k-mesh, these sums have 0.43 states per eV and atom at the Fermi level.", "The resistivity times λ is 19.5 × 10⁻¹⁶ Ω m² in the ab plane and 29.9 along c, with a harmonic mean of 22.1."]}, "run_times": {"this_property": ["r²SCAN single point with band energies, 2 runs (9 atoms, 360 k-points): 15 s (bands at 56 k-points) and 21 s (bands at 126 k-points) on 4 vCPUs (AMD EPYC).", "r²SCAN single point with band energies (9 atoms, 360 k-points, bands at 320 k-points): 18 s on 16 vCPUs (AMD EPYC).", "BoltzTraP2, band interpolation and Boltzmann transport, 2 runs (9 atoms, 5 bands): 3 s (56 irreducible k-points) and 3 s (126 irreducible k-points) on 4 vCPUs (AMD EPYC).", "Together these used 7.6 vCPU-minutes."]}}